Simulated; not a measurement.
{"material": "amorphous Al₀.₉B₀.₁O₁.₅ on Si", "family": "amorphous insulators on silicon, germanium and other cubic channels", "design": {"channel": "Si", "host": "Al", "guest": "B", "share": 0.1, "nitrogen": 0}, "what": "one periodic stack of amorphous Al₀.₉B₀.₁O₁.₅ and Si(001), with two interfaces", "formula": "Al49B5O97Si88", "method": "A stack is periodic, with two abrupt interfaces on Si(001), and has no native oxide, interlayer, hydrogen or fixed charge. The insulator has just enough extra anions to take the electrons of the faces' cut bonds. The insulator was melted and quenched between the faces by the learned potential PET-MAD, with every mass set to 25 u, under restraints that keep the channel whole, its back bonds free of anions, the anions apart and the film unpolarised. Then r²SCAN relaxed it for up to about eight steps at one k-point, with the channel's inner planes held, and lined up the two sides by the potentials at their atoms. The insulator's edges are medians over 6 cells of the glass alone, which PET-MAD quenched and r²SCAN relaxed. They are from PBE0 with 1/ε∞ of exact exchange, in one snapshot of PET-MAD's zero-point and 300 K vibrations. The channel's edges are HSE06's at r²SCAN's lattice, with the valence edge raised as spin–orbit coupling raises r²SCAN's. The code is our DFT code, but for the channel's lattice and spin–orbit shift and the glass's ε∞, which are VASP's.", "check_against_measurements": {"summary": "This method failed its check, against internal photoemission from one group on 12 channels and photoemission from seven groups on silicon. Between channels, a change in the insulator's conduction edge over the channel's valence edge was 0.68 eV off (root mean square), where 0.5 was allowed and predicting no change gives 0.70. A change of insulator was 0.69 eV off for electrons, against 0.64, and 0.87 for holes, against 0.92. Without silica, both were about twice as far off as predicting no change. Against internal photoemission, the conduction edges of insulators other than silica lay 0.5 eV too low on silicon, on average, and 0.5 eV too high on germanium. Barriers for holes were 0.7 eV too high on average, and Al₂O₃'s and HfO₂'s on silicon 0.9 to 2.3 eV too high. Nine of the alloy channels weren't compared, SiGe among them. The channel's gap, which the barrier for electrons subtracts, is unchecked, as are the density, the permittivity and the bonds.", "properties": {}}, "caveats": ["The potential feels no long-range field, and it sets where the ions near the interface end up, and so the interface's dipole. Melting eight pairs again in r²SCAN moved their mean barriers by up to 0.7 eV, and the standard errors leave that out.", "A stack has a gap if r²SCAN gives it over 0.3 eV at its one k-point. The others are averaged in, and the mean is unsound if they are the majority.", "By our own rule, a cell is partly crystallised if its cations' strongest Bragg peak is over half a perfect crystal's. Glassy ones have 0.15 to 0.4 of it, and some lie between.", "The hybrid's gaps of these glasses can miss those of real films by about 2 eV either way. Silica's is 9.9 eV against a measured 8.9 (Afanas'ev and Stesmans, 2000)."], "why_null": "On silicon, melts by this potential put the conduction edges of Al₂O₃, AlN and ZrO₂ 0.9 to 1.7 eV below those from internal photoemission, so such melts' barriers are left null where the cations are mostly Al or mostly Zr.", "against_photoemission": "This very pair wasn't compared. In the check's Al₂O₃ on Si, the insulator's conduction edge over the channel's valence edge is 1.37 eV below the median of 4 series of measurements (whose values span 0.6 eV), and the barrier for holes is 1.87 eV above the median of 6 series of measurements (whose values span 1.0 eV). This design may miss by another amount.", "this_stack": {"electron_barrier_ev": null, "hole_barrier_ev": null, "r2scan_gap_at_one_k_point_ev": 1.245}, "mean_of_all_stacks": {"electron_barrier_ev": null, "hole_barrier_ev": null, "percent_with_a_gap": 100.0}, "partly_crystallised": false, "strongest_bragg_peak_of_the_cations": 0.183, "mean_atom_of_the_channel_faces": {"bonds_to_insulator_anions": 2.0, "bonds_to_insulator_cations": 0.0, "bonds_along_the_face": 0.0, "share_with_under_four_bonds": 0.0}, "largest_force_left_ev_angstrom": 0.041, "quench_ps": 13.8, "structure_from_learned_potential": {"lattice_angstrom": [[10.88, 0.0, 0.0], [0.0, 10.88, 0.0], [0.0, 0.0, 32.443]], "sites_fractional": [["Si", 0.0023, 0.0117, 0.4035], ["Si", 0.211, 0.2061, 0.4202], ["Si", 0.9993, 0.5435, 0.4282], ["Si", 0.2228, 0.7308, 0.4171], ["Si", 0.5076, 0.022, 0.4113], ["Si", 0.7166, 0.2198, 0.4223], ["Si", 0.5373, 0.5219, 0.4277], ["Si", 0.8089, 0.8046, 0.4209], ["Si", 0.1152, 0.3818, 0.3873], ["Si", 0.3674, 0.1349, 0.3736], ["Si", 0.1315, 0.8729, 0.3716], ["Si", 0.3838, 0.6224, 0.3829], ["Si", 0.6243, 0.3771, 0.3811], ["Si", 0.8626, 0.1388, 0.3734], ["Si", 0.6347, 0.8772, 0.3798], ["Si", 0.8788, 0.6398, 0.3778], ["Si", 0.0012, 0.2623, 0.3371], ["Si", 0.255, 0.0015, 0.3327], ["Si", 0.0017, 0.7497, 0.3328], ["Si", 0.2504, 0.4973, 0.3404], ["Si", 0.5012, 0.2582, 0.3355], ["Si", 0.7489, 0.0003, 0.3341], ["Si", 0.5024, 0.7504, 0.3381], ["Si", 0.7516, 0.5022, 0.3381], ["Si", 0.125, 0.125, 0.2934], ["Si", 0.375, 0.375, 0.2934], ["Si", 0.125, 0.625, 0.2934], ["Si", 0.375, 0.875, 0.2934], ["Si", 0.625, 0.125, 0.2934], ["Si", 0.875, 0.375, 0.2934], ["Si", 0.625, 0.625, 0.2934], ["Si", 0.875, 0.875, 0.2934], ["Si", 0.0, 0.0, 0.2515], ["Si", 0.25, 0.25, 0.2515], ["Si", 0.0, 0.5, 0.2515], ["Si", 0.25, 0.75, 0.2515], ["Si", 0.5, 0.0, 0.2515], ["Si", 0.75, 0.25, 0.2515], ["Si", 0.5, 0.5, 0.2515], ["Si", 0.75, 0.75, 0.2515], ["Si", 0.125, 0.375, 0.2096], ["Si", 0.375, 0.125, 0.2096], ["Si", 0.125, 0.875, 0.2096], ["Si", 0.375, 0.625, 0.2096], ["Si", 0.625, 0.375, 0.2096], ["Si", 0.875, 0.125, 0.2096], ["Si", 0.625, 0.875, 0.2096], ["Si", 0.875, 0.625, 0.2096], ["Si", 0.0, 0.25, 0.1677], ["Si", 0.25, 0.0, 0.1677], ["Si", 0.0, 0.75, 0.1677], ["Si", 0.25, 0.5, 0.1677], ["Si", 0.5, 0.25, 0.1677], ["Si", 0.75, 0.0, 0.1677], ["Si", 0.5, 0.75, 0.1677], ["Si", 0.75, 0.5, 0.1677], ["Si", 0.125, 0.125, 0.1258], ["Si", 0.375, 0.375, 0.1258], ["Si", 0.125, 0.625, 0.1258], ["Si", 0.375, 0.875, 0.1258], ["Si", 0.625, 0.125, 0.1258], ["Si", 0.875, 0.375, 0.1258], ["Si", 0.625, 0.625, 0.1258], ["Si", 0.875, 0.875, 0.1258], ["Si", 0.9979, 0.0017, 0.084], ["Si", 0.247, 0.2523, 0.0848], ["Si", 0.0044, 0.4986, 0.0818], ["Si", 0.2521, 0.7486, 0.0808], ["Si", 0.4987, 0.0005, 0.0831], ["Si", 0.7512, 0.2487, 0.0826], ["Si", 0.5019, 0.5033, 0.082], ["Si", 0.7536, 0.7473, 0.0848], ["Si", 0.1352, 0.3768, 0.0389], ["Si", 0.3661, 0.1251, 0.0435], ["Si", 0.119, 0.8772, 0.0419], ["Si", 0.3869, 0.633, 0.0359], ["Si", 0.6293, 0.3745, 0.0406], ["Si", 0.8824, 0.1307, 0.0395], ["Si", 0.6317, 0.8754, 0.0436], ["Si", 0.8783, 0.6262, 0.0412], ["Si", 0.0293, 0.2326, 0.9964], ["Si", 0.225, 0.0181, 0.0004], ["Si", 0.9765, 0.775, 0.9986], ["Si", 0.2874, 0.4796, 0.9962], ["Si", 0.4776, 0.2643, 0.004], ["Si", 0.7738, 0.9797, 0.0025], ["Si", 0.5507, 0.7362, 0.9946], ["Si", 0.7424, 0.5149, 0.9985], ["O", 0.4426, 0.5121, 0.8031], ["O", 0.2391, 0.5682, 0.5136], ["O", 0.9748, 0.2939, 0.9559], ["O", 0.91, 0.7261, 0.6668], ["O", 0.3182, 0.089, 0.886], ["O", 0.1024, 0.1041, 0.7881], ["O", 0.3361, 0.8245, 0.8813], ["O", 0.6103, 0.6694, 0.8565], ["O", 0.9081, 0.0951, 0.8998], ["O", 0.7722, 0.6918, 0.5359], ["Al", 0.193, 0.8107, 0.8507], ["Al", 0.3373, 0.0883, 0.8344], ["O", 0.9815, 0.5404, 0.8219], ["O", 0.2906, 0.9075, 0.7418], ["Al", 0.651, 0.9252, 0.7007], ["B", 0.6461, 0.1465, 0.9511], ["O", 0.5158, 0.6245, 0.544], ["O", 0.2005, 0.4918, 0.5932], ["Al", 0.6053, 0.1514, 0.6443], ["Al", 0.7569, 0.6742, 0.6618], ["Al", 0.8726, 0.4106, 0.825], ["O", 0.7008, 0.0211, 0.9564], ["O", 0.9551, 0.0597, 0.639], ["O", 0.882, 0.2246, 0.5455], ["O", 0.121, 0.0776, 0.5355], ["O", 0.8209, 0.9605, 0.5403], ["O", 0.7485, 0.0995, 0.6165], ["O", 0.8122, 0.8505, 0.8885], ["Al", 0.4821, 0.7886, 0.86], ["O", 0.0041, 0.6496, 0.7382], ["O", 0.3793, 0.1255, 0.5391], ["Al", 0.6168, 0.0177, 0.8361], ["Al", 0.7767, 0.0991, 0.5609], ["O", 0.0385, 0.2249, 0.7002], ["B", 0.5663, 0.2988, 0.7045], ["Al", 0.5846, 0.5055, 0.8365], ["O", 0.2062, 0.4163, 0.8391], ["O", 0.3851, 0.3682, 0.9836], ["O", 0.136, 0.9239, 0.6035], ["Al", 0.2486, 0.1723, 0.5148], ["O", 0.6073, 0.1176, 0.4323], ["O", 0.3653, 0.6593, 0.7276], ["O", 0.4061, 0.9463, 0.4395], ["O", 0.3108, 0.2377, 0.8137], ["O", 0.3717, 0.847, 0.6554], ["O", 0.1596, 0.6626, 0.8755], ["Al", 0.0454, 0.2173, 0.5575], ["Al", 0.1446, 0.3533, 0.7049], ["O", 0.7237, 0.4622, 0.8069], ["O", 0.1003, 0.102, 0.4276], ["Al", 0.4554, 0.6385, 0.7703], ["O", 0.573, 0.9189, 0.8796], ["O", 0.038, 0.7241, 0.9569], ["B", 0.9785, 0.0778, 0.7969], ["O", 0.1652, 0.8026, 0.68], ["Al", 0.8815, 0.9903, 0.7305], ["O", 0.111, 0.9124, 0.8857], ["O", 0.0538, 0.4646, 0.676], ["O", 0.8502, 0.3543, 0.8765], ["O", 0.4685, 0.4661, 0.4675], ["Al", 0.91, 0.4061, 0.9256], ["Al", 0.1224, 0.6208, 0.9294], ["O", 0.6432, 0.7934, 0.6676], ["O", 0.8983, 0.1187, 0.7635], ["O", 0.7765, 0.8707, 0.734], ["Al", 0.0195, 0.7748, 0.7013], ["O", 0.1261, 0.1223, 0.984], ["O", 0.27, 0.8098, 0.5431], ["O", 0.4705, 0.202, 0.6164], ["O", 0.0424, 0.809, 0.5213], ["O", 0.5874, 0.3864, 0.7332], ["O", 0.6576, 0.2624, 0.6773], ["O", 0.0239, 0.9148, 0.7334], ["O", 0.0677, 0.2623, 0.6108], ["Al", 0.5214, 0.4815, 0.5178], ["O", 0.1033, 0.7857, 0.8031], ["Al", 0.9804, 0.68, 0.7918], ["Al", 0.255, 0.4439, 0.5462], ["Al", 0.431, 0.7696, 0.5446], ["O", 0.9809, 0.2923, 0.8091], ["O", 0.5027, 0.3954, 0.8641], ["Al", 0.3549, 0.2087, 0.6588], ["O", 0.816, 0.7594, 0.4692], ["O", 0.2731, 0.7911, 0.4631], ["O", 0.7076, 0.1397, 0.8443], ["Al", 0.7028, 0.4879, 0.7484], ["Al", 0.1521, 0.9324, 0.7742], ["O", 0.5605, 0.004, 0.6606], ["Al", 0.6843, 0.789, 0.7687], ["O", 0.8666, 0.8739, 0.9832], ["Al", 0.3116, 0.7871, 0.7047], ["O", 0.9078, 0.9192, 0.4283], ["O", 0.5417, 0.164, 0.9727], ["O", 0.6549, 0.5986, 0.4454], ["O", 0.646, 0.2041, 0.5468], ["Al", 0.9305, 0.5293, 0.7086], ["O", 0.9432, 0.9909, 0.823], ["O", 0.6893, 0.4551, 0.5164], ["O", 0.8796, 0.4074, 0.7433], ["O", 0.0314, 0.4993, 0.9068], ["O", 0.4236, 0.3802, 0.5467], ["B", 0.3896, 0.857, 0.4677], ["Al", 0.5235, 0.8579, 0.6372], ["Al", 0.8686, 0.8208, 0.519], ["O", 0.2619, 0.9484, 0.8158], ["O", 0.1121, 0.6482, 0.4411], ["Al", 0.0782, 0.1526, 0.6527], ["Al", 0.1322, 0.4081, 0.6294], ["Al", 0.2649, 0.9574, 0.9086], ["O", 0.8039, 0.4838, 0.9549], ["O", 0.4528, 0.2377, 0.6996], ["Al", 0.1529, 0.2863, 0.8061], ["O", 0.6188, 0.6391, 0.761], ["O", 0.2378, 0.5455, 0.9549], ["Al", 0.7677, 0.5957, 0.4863], ["Al", 0.7954, 0.196, 0.8842], ["O", 0.705, 0.6154, 0.616], ["O", 0.5385, 0.8143, 0.585], ["O", 0.7719, 0.2604, 0.4662], ["O", 0.9099, 0.5254, 0.4681], ["O", 0.6304, 0.611, 0.9903], ["Al", 0.6507, 0.6789, 0.5725], ["Al", 0.969, 0.2725, 0.752], ["B", 0.8359, 0.065, 0.6471], ["O", 0.6998, 0.2249, 0.9268], ["O", 0.2447, 0.3314, 0.6631], ["O", 0.2337, 0.0869, 0.6569], ["O", 0.1672, 0.3059, 0.5349], ["Al", 0.675, 0.891, 0.9216], ["O", 0.4756, 0.0367, 0.8095], ["O", 0.7715, 0.5637, 0.7025], ["O", 0.135, 0.3515, 0.7566], ["Al", 0.1817, 0.7126, 0.5067], ["O", 0.2791, 0.9467, 0.961], ["Al", 0.3726, 0.3869, 0.8334], ["Al", 0.7518, 0.3035, 0.5167], ["Al", 0.7445, 0.7711, 0.8462], ["O", 0.8274, 0.7214, 0.8024], ["Al", 0.2246, 0.9197, 0.6454], ["Al", 0.4199, 0.9126, 0.7775], ["Al", 0.1394, 0.9167, 0.5519], ["Al", 0.1009, 0.5218, 0.8581], ["O", 0.4698, 0.8277, 0.4965], ["O", 0.4366, 0.7699, 0.8059], ["O", 0.7913, 0.035, 0.6858], ["O", 0.5483, 0.8863, 0.7421], ["O", 0.2728, 0.2158, 0.4646], ["O", 0.6742, 0.8816, 0.8131], ["Al", 0.9537, 0.9628, 0.878], ["O", 0.5732, 0.7988, 0.9495], ["Al", 0.4797, 0.2265, 0.5609]]}, "structure_after_r2scan": {"lattice_angstrom": [[10.88, 0.0, 0.0], [0.0, 10.88, 0.0], [0.0, 0.0, 32.443]], "sites_fractional": [["Si", 0.9989, 0.0084, 0.4055], ["Si", 0.2076, 0.2022, 0.4212], ["Si", 0.9971, 0.541, 0.4282], ["Si", 0.2201, 0.7297, 0.4163], ["Si", 0.505, 0.0209, 0.4118], ["Si", 0.7149, 0.2159, 0.4217], ["Si", 0.5279, 0.5124, 0.4265], ["Si", 0.8054, 0.8048, 0.4204], ["Si", 0.1134, 0.3788, 0.3884], ["Si", 0.3639, 0.1332, 0.3743], ["Si", 0.1277, 0.8729, 0.3721], ["Si", 0.3805, 0.6205, 0.3828], ["Si", 0.6234, 0.374, 0.3809], ["Si", 0.8616, 0.1348, 0.3738], ["Si", 0.6321, 0.877, 0.3801], ["Si", 0.878, 0.6402, 0.3781], ["Si", 0.9995, 0.2598, 0.3373], ["Si", 0.2535, 0.9998, 0.3328], ["Si", 0.0009, 0.7491, 0.3326], ["Si", 0.2479, 0.4953, 0.3402], ["Si", 0.4995, 0.2554, 0.3354], ["Si", 0.7474, 0.9986, 0.334], ["Si", 0.5014, 0.7497, 0.338], ["Si", 0.7508, 0.5013, 0.3379], ["Si", 0.125, 0.125, 0.2934], ["Si", 0.375, 0.375, 0.2934], ["Si", 0.125, 0.625, 0.2934], ["Si", 0.375, 0.875, 0.2934], ["Si", 0.625, 0.125, 0.2934], ["Si", 0.875, 0.375, 0.2934], ["Si", 0.625, 0.625, 0.2934], ["Si", 0.875, 0.875, 0.2934], ["Si", 0.0, 0.0, 0.2515], ["Si", 0.25, 0.25, 0.2515], ["Si", 0.0, 0.5, 0.2515], ["Si", 0.25, 0.75, 0.2515], ["Si", 0.5, 0.0, 0.2515], ["Si", 0.75, 0.25, 0.2515], ["Si", 0.5, 0.5, 0.2515], ["Si", 0.75, 0.75, 0.2515], ["Si", 0.125, 0.375, 0.2096], ["Si", 0.375, 0.125, 0.2096], ["Si", 0.125, 0.875, 0.2096], ["Si", 0.375, 0.625, 0.2096], ["Si", 0.625, 0.375, 0.2096], ["Si", 0.875, 0.125, 0.2096], ["Si", 0.625, 0.875, 0.2096], ["Si", 0.875, 0.625, 0.2096], ["Si", 0.0, 0.25, 0.1677], ["Si", 0.25, 0.0, 0.1677], ["Si", 0.0, 0.75, 0.1677], ["Si", 0.25, 0.5, 0.1677], ["Si", 0.5, 0.25, 0.1677], ["Si", 0.75, 0.0, 0.1677], ["Si", 0.5, 0.75, 0.1677], ["Si", 0.75, 0.5, 0.1677], ["Si", 0.125, 0.125, 0.1258], ["Si", 0.375, 0.375, 0.1258], ["Si", 0.125, 0.625, 0.1258], ["Si", 0.375, 0.875, 0.1258], ["Si", 0.625, 0.125, 0.1258], ["Si", 0.875, 0.375, 0.1258], ["Si", 0.625, 0.625, 0.1258], ["Si", 0.875, 0.875, 0.1258], ["Si", 0.9979, 0.9999, 0.0841], ["Si", 0.2479, 0.2501, 0.0848], ["Si", 0.0048, 0.4974, 0.0823], ["Si", 0.2521, 0.7473, 0.0813], ["Si", 0.4991, 0.9994, 0.0836], ["Si", 0.7514, 0.2473, 0.0831], ["Si", 0.5022, 0.5021, 0.0824], ["Si", 0.7542, 0.746, 0.085], ["Si", 0.1328, 0.3739, 0.0393], ["Si", 0.3656, 0.12, 0.0435], ["Si", 0.1183, 0.8732, 0.0421], ["Si", 0.3835, 0.6289, 0.0364], ["Si", 0.6283, 0.3715, 0.0414], ["Si", 0.8789, 0.1267, 0.0396], ["Si", 0.6287, 0.8715, 0.044], ["Si", 0.877, 0.622, 0.0415], ["Si", 0.027, 0.2278, 0.998], ["Si", 0.2228, 0.0139, 0.0008], ["Si", 0.9758, 0.7689, 0.9996], ["Si", 0.2853, 0.4737, 0.9972], ["Si", 0.4771, 0.2611, 0.0055], ["Si", 0.7725, 0.9722, 0.0032], ["Si", 0.5463, 0.7296, 0.9968], ["Si", 0.7402, 0.5105, 0.9996], ["O", 0.4311, 0.4919, 0.8031], ["O", 0.2291, 0.5546, 0.5136], ["O", 0.9702, 0.2844, 0.957], ["O", 0.8991, 0.6779, 0.6687], ["O", 0.3045, 0.0712, 0.8841], ["O", 0.0856, 0.0696, 0.7857], ["O", 0.3249, 0.809, 0.8812], ["O", 0.5976, 0.6505, 0.8568], ["O", 0.9049, 0.0814, 0.8985], ["O", 0.7635, 0.6772, 0.5349], ["Al", 0.1827, 0.7941, 0.8501], ["Al", 0.3232, 0.0695, 0.8326], ["O", 0.9703, 0.5217, 0.8226], ["O", 0.2776, 0.8829, 0.7406], ["Al", 0.6365, 0.9001, 0.7001], ["B", 0.6454, 0.1394, 0.9524], ["O", 0.504, 0.6064, 0.5419], ["O", 0.1967, 0.469, 0.5932], ["Al", 0.5915, 0.1283, 0.6439], ["Al", 0.7386, 0.6445, 0.6605], ["Al", 0.8624, 0.3919, 0.8251], ["O", 0.6958, 0.0115, 0.9567], ["O", 0.9407, 0.0385, 0.6378], ["O", 0.8709, 0.2096, 0.5458], ["O", 0.1116, 0.0602, 0.5354], ["O", 0.8113, 0.9449, 0.5412], ["O", 0.7343, 0.0809, 0.6159], ["O", 0.7989, 0.8362, 0.8892], ["Al", 0.4701, 0.7704, 0.8604], ["O", 0.9895, 0.6247, 0.7388], ["O", 0.3667, 0.1083, 0.5405], ["Al", 0.6037, 0.9996, 0.8358], ["Al", 0.7648, 0.0846, 0.5598], ["O", 0.0238, 0.2016, 0.6991], ["B", 0.5525, 0.272, 0.7056], ["Al", 0.5729, 0.4861, 0.8366], ["O", 0.195, 0.404, 0.8386], ["O", 0.3851, 0.3643, 0.9845], ["O", 0.1213, 0.9, 0.6025], ["Al", 0.2393, 0.1565, 0.5143], ["O", 0.6039, 0.1163, 0.4334], ["O", 0.3535, 0.6366, 0.7277], ["O", 0.4074, 0.9467, 0.442], ["O", 0.294, 0.2207, 0.8132], ["O", 0.3586, 0.8235, 0.6548], ["O", 0.1508, 0.6477, 0.8754], ["Al", 0.0347, 0.1991, 0.5559], ["Al", 0.1281, 0.3304, 0.7034], ["O", 0.7123, 0.4399, 0.8072], ["O", 0.0962, 0.0987, 0.4303], ["Al", 0.4444, 0.6178, 0.7702], ["O", 0.5612, 0.9007, 0.8794], ["O", 0.0354, 0.7149, 0.9578], ["B", 0.9628, 0.049, 0.7953], ["O", 0.1521, 0.7759, 0.679], ["Al", 0.868, 0.9661, 0.7289], ["O", 0.0996, 0.8959, 0.8845], ["O", 0.04, 0.4417, 0.6746], ["O", 0.845, 0.3386, 0.8766], ["O", 0.4582, 0.4502, 0.4655], ["Al", 0.9012, 0.3926, 0.9266], ["Al", 0.1158, 0.6086, 0.9302], ["O", 0.6301, 0.7684, 0.6669], ["O", 0.8824, 0.0948, 0.7621], ["O", 0.7627, 0.8466, 0.7333], ["Al", 0.0078, 0.7458, 0.7009], ["O", 0.1265, 0.1208, 0.9853], ["O", 0.2582, 0.7924, 0.5414], ["O", 0.4589, 0.1832, 0.6163], ["O", 0.031, 0.7933, 0.5199], ["O", 0.5746, 0.3577, 0.7349], ["O", 0.6446, 0.2329, 0.6792], ["O", 0.0087, 0.8871, 0.7314], ["O", 0.0558, 0.241, 0.6099], ["Al", 0.5118, 0.4641, 0.5153], ["O", 0.09, 0.7666, 0.8026], ["Al", 0.9671, 0.6598, 0.7919], ["Al", 0.2458, 0.4276, 0.5446], ["Al", 0.4182, 0.7503, 0.5428], ["O", 0.9696, 0.2728, 0.808], ["O", 0.49, 0.3767, 0.8643], ["Al", 0.3416, 0.1852, 0.6582], ["O", 0.8031, 0.7539, 0.4684], ["O", 0.2718, 0.7875, 0.4623], ["O", 0.6934, 0.1206, 0.8471], ["Al", 0.6909, 0.4616, 0.7481], ["Al", 0.1395, 0.9092, 0.7727], ["O", 0.5475, 0.9796, 0.6596], ["Al", 0.672, 0.7673, 0.7691], ["O", 0.8668, 0.8683, 0.9839], ["Al", 0.2993, 0.7626, 0.7037], ["O", 0.9058, 0.9163, 0.4314], ["O", 0.5421, 0.1607, 0.9739], ["O", 0.6431, 0.5888, 0.4465], ["O", 0.6353, 0.1895, 0.5463], ["Al", 0.9129, 0.513, 0.705], ["O", 0.9228, 0.9691, 0.8229], ["O", 0.6792, 0.4409, 0.5165], ["O", 0.8658, 0.387, 0.7417], ["O", 0.0227, 0.4875, 0.908], ["O", 0.4138, 0.3633, 0.5453], ["B", 0.3883, 0.8524, 0.4681], ["Al", 0.5106, 0.8338, 0.6361], ["Al", 0.8586, 0.8081, 0.5179], ["O", 0.2527, 0.9266, 0.8141], ["O", 0.1105, 0.6474, 0.4436], ["Al", 0.0649, 0.1302, 0.6513], ["Al", 0.122, 0.3861, 0.6279], ["Al", 0.2529, 0.9424, 0.9085], ["O", 0.7987, 0.4757, 0.9556], ["O", 0.4377, 0.2142, 0.6996], ["Al", 0.1396, 0.2783, 0.8058], ["O", 0.6078, 0.617, 0.7617], ["O", 0.2335, 0.5359, 0.9554], ["Al", 0.7604, 0.5878, 0.4843], ["Al", 0.7893, 0.1802, 0.8847], ["O", 0.6912, 0.5925, 0.6136], ["O", 0.5255, 0.7915, 0.5844], ["O", 0.7717, 0.2518, 0.4661], ["O", 0.9067, 0.5229, 0.4681], ["O", 0.6296, 0.6074, 0.9909], ["Al", 0.6391, 0.6583, 0.5699], ["Al", 0.9535, 0.2501, 0.7509], ["B", 0.8213, 0.0431, 0.6457], ["O", 0.7035, 0.2168, 0.9287], ["O", 0.2301, 0.306, 0.6625], ["O", 0.2203, 0.0626, 0.6562], ["O", 0.1559, 0.2892, 0.5344], ["Al", 0.6624, 0.8806, 0.9224], ["O", 0.4632, 0.0178, 0.8085], ["O", 0.7492, 0.535, 0.7011], ["O", 0.1214, 0.3287, 0.755], ["Al", 0.1697, 0.6969, 0.5022], ["O", 0.271, 0.9401, 0.9608], ["Al", 0.3608, 0.368, 0.8333], ["Al", 0.7426, 0.2907, 0.5163], ["Al", 0.7316, 0.7544, 0.847], ["O", 0.8151, 0.7026, 0.8034], ["Al", 0.2109, 0.8945, 0.6441], ["Al", 0.4057, 0.8908, 0.7773], ["Al", 0.1285, 0.8973, 0.5506], ["Al", 0.0897, 0.5077, 0.8593], ["O", 0.4653, 0.8174, 0.4972], ["O", 0.425, 0.7489, 0.806], ["O", 0.7779, 0.0083, 0.6842], ["O", 0.5352, 0.8638, 0.742], ["O", 0.2719, 0.208, 0.4656], ["O", 0.6607, 0.8625, 0.8129], ["Al", 0.9418, 0.9452, 0.8777], ["O", 0.5618, 0.7914, 0.951], ["Al", 0.4689, 0.2108, 0.56]]}, "definitions": "The barrier for holes is the channel's valence edge less the insulator's, and that for electrons is the insulator's conduction edge less the channel's. By our own rule, the glass's valence edge passes over one filled level for every 20 anions, which in oxides usually puts it 0.2 to 0.7 eV under the highest, and with nitrogen can put it further. Its conduction edge passes over up to as many empty levels that are spread over fewer than ten atoms.", "run_times": ["r²SCAN and HSE06 on the channel's crystal in our DFT code (8 atoms): 26 s on 16 vCPUs (Intel Xeon).", "melt, quench and vibrations of the glass with PET-MAD, 6 runs (125 atoms): 1,231 to 2,042 s each on 4 vCPUs (AMD EPYC, Intel Xeon).", "r²SCAN relaxation of the glass in our DFT code, 6 runs (125 atoms): 107 to 1,003 s each on 16 vCPUs (AMD EPYC, Intel Xeon).", "levels of the glass in our DFT code, once with HSE06 and twice with dielectric-dependent PBE0, 6 runs (125 atoms): 132 to 288 s each on 16 vCPUs (AMD EPYC, Intel Xeon).", "melt and quench of the insulator on the channel with PET-MAD, 10 runs (239 atoms): 519 to 1,408 s each on 16 vCPUs (AMD EPYC, Intel Xeon).", "r²SCAN relaxation of the stack in our DFT code, 10 runs (239 atoms): 69 to 215 s each on 16 vCPUs (AMD EPYC, Intel Xeon)."]}